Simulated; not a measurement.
{"formula": "NaH4I", "space_group": "Immm", "property": "Bader charges", "method": {"name": "r²SCAN+rVV10, with Bader's analysis of the density", "program": "our DFT code", "known_error": "In our tests on over 100 crystals, our DFT code's and VASP's mean charges of an element differed by 0.01 e in the median, and by about 0.3 e at most, in perchlorates, where our DFT code's match a calculation with all the electrons."}, "notes": ["A Bader charge is not an oxidation state: in a salt it's usually smaller, and in an alloy it also counts how the atoms share the space.", "Our own script averages the atoms' charges, and gives any maximum of the density on a bond between two like atoms of a non-metal or metalloid to those atoms.", "The values leave out spin–orbit coupling.", "The remaining notes are on the crystal's structure and ground state.", "The gap in r²SCAN+rVV10 is typically 20 to 30% too narrow, by our tests.", "With spin–orbit coupling a gap in r²SCAN+rVV10 is usually too narrow, so it needn't be nearer the real one than the gap without."], "values": {"mean_charges_e": {"Na": 0.87, "H": -0.01, "I": -0.84}, "mean_basin_volumes_Å3": {"Na": 10.1, "H": 10.4, "I": 61.6}}, "structure": {"cell": {"a": 4.362, "b": 4.407, "c": 12.831}, "sites": [["Na", "2a", 0, 0, 0], ["H", "8l", 0, 0.0846, 0.1971], ["I", "2c", 0.5, 0.5, 0]], "relaxed_in": "r²SCAN+rVV10", "starting_structure": "a calculated one from the Alexandria database"}, "ground_state": {"method": "r²SCAN+rVV10", "program": "our DFT code", "energy_above_hull_meV_per_atom": 47, "magnetic_order": "none"}, "notes_on_the_results": {"notes": ["The basins leave out 8% of the cell, where the density is under 0.001 electrons per bohr³.", "The remaining notes are on the crystal's structure and ground state.", "The crystal's relaxation began in space group P-1 with 6 atoms in the primitive cell, and ended within 0.03 Å of the higher symmetry of space group Immm."]}, "run_times": {"this_property": ["Our DFT code, r²SCAN+rVV10 single point with Bader charges (6 atoms, 360 k-points): 6 s on 16 vCPUs (Intel Xeon)."]}}